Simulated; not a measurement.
{"reaction": "NbCl4(OSiMe3) → NbCl4 + OSiMe3", "what": "Loss of OSiMe3 from tetrachloro(trimethylsiloxo)niobium as a radical, in the gas", "ligands": {"OSiMe3": "trimethylsiloxo"}, "about": "Each species is calculated as one uncharged molecule in vacuum, in its lowest form found, whatever its form in a real solid, liquid or vapour. Molecules are chosen to fill series, and some have never been made.", "series": ["Loss of X from NbCl4X as a radical, in the gas"], "method": {"program": "The DFT code, in Gaussian basis sets, with all electrons and scalar relativity (X2C).", "structures": "Shapes, conformers and spins were searched with the learned potential OrbMol-v2. The lowest few of each spin were then relaxed in PBE0-D3(BJ), which also gave the harmonic vibrations. That used x2c-TZVPPall on C and H, and the energies' basis on other atoms.", "energies": "Single points on those structures, each with a search for lower electronic states, in x2c-TZVPPall (quadruple zeta from K on) with added diffuse functions, and with no counterpoise correction. Open shells are unrestricted, and so is a singlet where that lowers it. Each species has the spin that is lowest in ωB97M-V, which is the main method. ωB97M(2) is a double hybrid. Its second-order term can fail badly for a partly filled d shell, above all in the first row.", "CCSD(T)": "On restricted Hartree–Fock orbitals, in x2c-TZVPPall, plus MP2's change on going to x2c-QZVPPall with added diffuse functions. Hf to Hg instead have cc-pwCVTZ-PP and cc-pwCVQZ-PP, with core potentials. The valence is correlated, with any shells just under it, and the rest is frozen. It isn't extrapolated to a complete basis.", "thermal_terms": "An ideal gas at 1 bar, of rigid rotors with PBE0-D3(BJ)'s unscaled harmonic vibrations. The entropy of modes under about 100 cm⁻¹ is damped by Grimme's formula. Only one conformer counts, so entropies and free energies of floppy molecules are rough. All the methods share these terms, and the spin–orbit shift.", "charges_and_bond_orders": "Intrinsic charges and spin populations come from the DFT code's own form of intrinsic atomic orbitals, and bond orders are Wiberg–Mayer indices in similar orbitals.", "spin_orbit_coupling": "Its shift is that of self-consistent two-component PBE0, in a triple-zeta basis with spin–orbit core potentials on heavy atoms. A light degenerate radical has its first-order lowering instead, and a free F, Cl or Br atom has its hydride's shift plus that lowering (an atom's from the DFT code's built-in PBE atom)."}, "check_against_measurements": "This reaction counts as unchecked, as the check had too few cases like it. On 30 measured transition metals' bond enthalpies (nearly all to F, Cl or methyl, and none of them to Zr or Hf), ωB97M-V is off by a mean of 18 kJ/mol (4.8%), and passes the marks that were set beforehand.", "check_of_the_search": "Of 139 random reactions that were searched again, with 2.5 times the effort and other random starts, 0 of 263 species and 2 of 32 saddles came out over 4 kJ/mol lower. The largest fall in a barrier was 41 kJ/mol (13%). The reaction enthalpies moved by a mean of 0.1 kJ/mol (0.04%). That leaves out 1 whose repeat hadn't ended.", "products_less_reactants": {"enthalpy_at_298_K_kJ_per_mol": {"ωB97M-V": 382.4, "PBE0-D3(BJ)": 382.6, "r²SCAN-D4": 391.9, "ωB97M(2)": 404.2, "CCSD(T)": 403.3}, "agreement": "The 5 values agree on its sign. They span 22 kJ/mol, or 6% of ωB97M-V's.", "its_parts_kJ_per_mol": {"ωB97M-V electronic energy": 391.4, "spin–orbit shift": -0.9, "PBE0-D3(BJ) zero-point energy": -8.6, "heating to 298 K": 0.6}, "PBE0-D3(BJ)_entropy_at_298_K_J_per_mol_K": 187, "ωB97M-V_Gibbs_energy_at_1_bar_kJ_per_mol": {"298 K": 327, "500 K": 287, "700 K": 248}, "D3(BJ)_dispersion's_part_of_PBE0's_value_kJ_per_mol": 20.9}, "the_broken_bond_in_PBE0-D3(BJ)": {"ligand": "OSiMe3", "distances_Å": {"Nb–O": 1.795}, "bond_order": 1.26, "relaxed_force_constant_N_per_m": 491, "ligand's_intrinsic_charge_e": -0.11, "ligand's_Bader_charge_e": -0.39, "electronic_energy_to_part_the_unrelaxed_fragments_kJ_per_mol": 525, "their_relaxation_afterwards_kJ_per_mol": {"the rest": -127, "the ligand": -6}}, "ceilings_on_the_rate": {"method": "A rough ceiling, as no path was searched: the equilibrium constant, times the rate at which the two products would rejoin if every collision of hard spheres 5 Å across did so, and at most kT/h. A barrier to rejoining, a change of spin or the need to line up makes the real rate lower, perhaps by powers of ten. It's the forward rate alone, in the high-pressure limit, so a small molecule at a reactor's pressure can be far slower, and a surface far faster. The rates aren't checked against measurements, and an error of 10 kJ/mol changes one 8-fold at 300 °C. The methods share their entropies, whose error can be tenfold too, and isn't in the spread.", "200 °C": {"log10_of_the_rate_per_s": {"ωB97M-V": -22.6, "PBE0-D3(BJ)": -22.6, "r²SCAN-D4": -23.6, "ωB97M(2)": -25.0, "CCSD(T)": -24.9}, "spread_across_methods_in_powers_of_ten": 2.4, "in_ωB97M-V": {"set_by": "the products' parting", "ΔH_kJ_per_mol": 381, "log10_of_the_prefactor_of_exp(−ΔH/RT)_per_s": 19.4}}, "300 °C": {"log10_of_the_rate_per_s": {"ωB97M-V": -15.2, "PBE0-D3(BJ)": -15.2, "r²SCAN-D4": -16.1, "ωB97M(2)": -17.2, "CCSD(T)": -17.1}, "spread_across_methods_in_powers_of_ten": 2.0, "in_ωB97M-V": {"set_by": "the products' parting", "ΔH_kJ_per_mol": 379, "log10_of_the_prefactor_of_exp(−ΔH/RT)_per_s": 19.4}}, "400 °C": {"log10_of_the_rate_per_s": {"ωB97M-V": -10.0, "PBE0-D3(BJ)": -10.0, "r²SCAN-D4": -10.8, "ωB97M(2)": -11.7, "CCSD(T)": -11.7}, "spread_across_methods_in_powers_of_ten": 1.7, "in_ωB97M-V": {"set_by": "the products' parting", "ΔH_kJ_per_mol": 378, "log10_of_the_prefactor_of_exp(−ΔH/RT)_per_s": 19.3}}}, "species": [{"species": "NbCl4(OSiMe3)", "name": "tetrachloro(trimethylsiloxo)niobium", "formula": "C3H9Cl4NbOSi", "spin": "singlet", "starts_relaxed": {"by the learned potential": 32, "by DFT, until clearly higher": 3}, "in_PBE0-D3(BJ)": {"bonds_to_the_centre": [{"ligand": "Cl", "count": 2, "distances_Å": {"Nb–Cl": 2.296}, "bond_order": 0.96, "relaxed_force_constant_N_per_m": 208, "ligand's_intrinsic_charge_e": -0.31}, {"ligand": "Cl", "count": 1, "distances_Å": {"Nb–Cl": 2.347}, "bond_order": 0.84, "relaxed_force_constant_N_per_m": 181, "ligand's_intrinsic_charge_e": -0.38}, {"ligand": "Cl", "count": 1, "distances_Å": {"Nb–Cl": 2.327}, "bond_order": 0.9, "relaxed_force_constant_N_per_m": 201, "ligand's_intrinsic_charge_e": -0.34}, {"ligand": "OSiMe3", "count": 1, "distances_Å": {"Nb–O": 1.795}, "bond_order": 1.26, "relaxed_force_constant_N_per_m": 491, "ligand's_intrinsic_charge_e": -0.11}], "angles_degrees": {"Cl–Nb–Cl": [88, 89, 131, 171], "Cl–Nb–O": [93, 95, 114, 115]}, "centre's_charge_e": {"intrinsic": 1.44, "Bader": 2.57}, "dipole_moment_D": 4.84, "highest_filled_level_eV": -8.41, "orbital_gap_eV": 4.67, "zero_point_energy_kJ_per_mol": 317.0, "entropy_at_298_K_J_per_mol_K": 558, "strongest_harmonic_infrared_bands_[cm⁻¹,km/mol]": [[392, 159], [426, 158], [857, 406], [873, 194], [966, 719]], "atoms_Å": "Nb 0.000 0.000 0.000; Cl -0.195 2.285 0.118; Cl 1.753 -1.330 -0.654; Cl -0.607 0.155 -2.262; Cl 0.890 0.020 2.151; C -4.133 -0.431 -0.471; Si -2.975 -1.708 0.214; C -2.617 -3.079 -0.981; C -3.462 -2.311 1.899; O -1.489 -0.901 0.440; H -3.747 -0.028 -1.409; H -4.266 0.395 0.230; H -5.114 -0.870 -0.667; H -1.875 -3.770 -0.575; H -3.525 -3.647 -1.199; H -2.233 -2.678 -1.921; H -4.413 -2.847 1.851; H -2.710 -2.991 2.303; H -3.578 -1.478 2.595"}}, {"species": "NbCl4", "name": "niobium tetrachloride", "formula": "Cl4Nb", "spin": "doublet", "⟨S²⟩_in_ωB97M-V": 0.753, "starts_relaxed": {"by the learned potential": 16, "by DFT, until clearly higher": 5}, "in_PBE0-D3(BJ)": {"bonds_to_the_centre": [{"ligand": "Cl", "count": 4, "distances_Å": {"Nb–Cl": 2.266}, "bond_order": 1.05, "relaxed_force_constant_N_per_m": 267, "ligand's_intrinsic_charge_e": -0.29}], "angles_degrees": {"Cl–Nb–Cl": [106, 118]}, "centre's_charge_e": {"intrinsic": 1.18, "Bader": 2.12}, "centre's_intrinsic_spin_population": 0.91, "dipole_moment_D": 0.0, "highest_filled_level_eV": -6.36, "orbital_gap_eV": 2.58, "zero_point_energy_kJ_per_mol": 13.0, "entropy_at_298_K_J_per_mol_K": 378, "strongest_harmonic_infrared_bands_[cm⁻¹,km/mol]": [[109, 4], [415, 103], [442, 233]], "atoms_Å": "Nb 0.000 0.000 0.000; Cl 0.593 -2.025 -0.827; Cl -2.192 0.345 0.462; Cl 0.523 1.496 -1.620; Cl 1.076 0.185 1.986"}}, {"species": "OSiMe3", "name": "trimethylsiloxyl radical", "formula": "C3H9OSi", "smiles": "C[Si](C)(C)[O]", "spin": "doublet", "⟨S²⟩_in_ωB97M-V": 0.754}], "run_times": ["search over shapes, conformers and spins, with the learned potential OrbMol-v2, 3 runs (5 to 19 atoms): 21 to 119 s each on 4 vCPUs (AMD EPYC).", "PBE0-D3(BJ) relaxations and vibrations, in the DFT code (19 atoms): 1,191 s on 8 vCPUs (AMD EPYC).", "single points in four functionals, with PBE0's charges and bond orders, in the DFT code (19 atoms): 249 s on 8 vCPUs (AMD EPYC).", "PBE0-D3(BJ) relaxations and vibrations, in the DFT code, 2 runs (5 to 14 atoms): 65 to 1,064 s each on 4 vCPUs (AMD EPYC).", "single points in four functionals, with PBE0's charges and bond orders, in the DFT code, 2 runs (5 to 14 atoms): 90 to 100 s each on 4 vCPUs (AMD EPYC).", "PBE0 single points without and with spin–orbit coupling, in the DFT code (19 atoms): 43 s on 8 vCPUs (AMD EPYC).", "CCSD(T) in a triple-zeta basis, and MP2 in a quadruple-zeta one, in the DFT code (19 atoms): 32 s on one H200.", "PBE0 single points without and with spin–orbit coupling, in the DFT code, 2 runs (5 to 14 atoms): 49 to 57 s each on 4 vCPUs (AMD EPYC).", "CCSD(T) in a triple-zeta basis, and MP2 in a quadruple-zeta one, in the DFT code (5 atoms): 465 s on 8 vCPUs (AMD EPYC).", "CCSD(T) in a triple-zeta basis, and MP2 in a quadruple-zeta one, in the DFT code (14 atoms): 172 s on 16 vCPUs (AMD EPYC).", "PBE0-D3(BJ) single points of the two unrelaxed fragments, in the DFT code (14 atoms): 28 s on 8 vCPUs (AMD EPYC)."]}